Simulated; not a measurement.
{"formula": "BaAuIn5", "space_group": "P4/mmm", "property": "Mössbauer parameters", "of": {"nucleus": "197Au"}, "method": {"name": "r²SCAN", "program": "dft", "known_error": "Those of linear gold(I) were 11 to 38% too small, and those of square-planar gold(III) up to 1.9 mm/s off, most of all where the measured one is near zero."}, "notes": ["Spin–orbit coupling is left out, which can move the gradients at and beside Au and In. In our tests it moved some heavy elements' by next to nothing, and Bi's in Bi₂Se₃ by over half.", "The line was fitted to shifts from −1.47 to +2.45 mm/s, so one outside that range may be further off."], "structure": {"cell": {"a": 4.94, "c": 7.887}, "sites": [["Ba", "1a", 0, 0, 0], ["Au", "1b", 0, 0, 0.5], ["In", "1c", 0.5, 0.5, 0], ["In", "4i", 0, 0.5, 0.3045]], "relaxed_in": "r²SCAN", "starting_structure": "a calculated one from the Alexandria database"}, "values": {"sites": {"Au": {"isomer_shift_mm_per_s": null, "quadrupole_splitting_mm_per_s": 0.01, "Vzz_1e21_V_per_m2": 0.107, "asymmetry": 0, "Vzz_axis": "along c"}}}, "ground_state": {"method": "r²SCAN", "program": "dft", "energy_above_hull_meV_per_atom": 138, "magnetic_order": "none"}, "notes_on_the_results": {"notes": ["The parameters are for atoms at rest. Velocities are for the γ ray of 77.3 keV. The splitting has the sign of eQVzz, for the ground level's tabulated quadrupole moment Q of +547 mb (Stone, IAEA, INDC(NDS)-0833, 2021).", "At Au the isomer shift comes out as +2.78 mm/s.", "By Löwdin's projections in the DFT code, Au's d orbitals hold 9.58 electrons, and dxy + dx²−y² − (dxz + dyz)/2 − dz² is −0.02, with z along the axis of Vzz. These counts move charge from anions to cations, so they compare only between sites with like neighbours, and to about 0.03 electron. A positive imbalance makes Vzz more positive, but uneven p orbitals, which aren't counted, often outweigh it.", "The isomer shift is against a source in Pt, from the density at the nucleus by a straight line that is fitted to the measured shifts of 12 sites. It misses those by nearly a fifth of their range, so the shift isn't given as a value."]}, "run_times": {"this_property": ["r²SCAN single point with electric field gradients (7 atoms, 2,016 k-points): 38 s on 4 vCPUs (Intel Xeon).", "r²SCAN single point with electric field gradients on a coarser k-mesh as a check (7 atoms, 968 k-points): 16 s on 4 vCPUs (Intel Xeon).", "r²SCAN single point (7 atoms, 490 k-points): 31 s on 4 vCPUs (Intel Xeon).", "Together these used 5.7 vCPU-minutes."]}}